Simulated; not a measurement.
{"formula": "TmPS", "space_group": "Pnma", "property": "relaxed structure and formation energy", "method": {"name": "r²SCAN", "program": "our DFT code", "known_error": "On compounds of trivalent lanthanides with 4f in the core in our tests, it missed measured volumes by 1.5% and five formation enthalpies by 0.1 eV per atom on average. Its competing phases and elements may have used any of our builds. Put on one zero, their energies agreed within 0.13 meV per atom in nine of ten, but about one magnetic run in fifty ended in another state."}, "notes": ["A learned potential took the relaxation's first steps, and DFT finished it. No distortion of lower symmetry was looked for, except any that an order of spins or orbitals brings, so the crystal may be unstable against one.", "The hull is built from a list of measured and predicted phases of these elements, in the same method. Most of those were relaxed by a learned potential and then loosely by DFT, which in a few left the potential's cell as it was.", "A label such as Tm1 counts that element's sites, in the structure's order.", "The relaxed crystal is itself among the listed phases, one from the Materials Project.", "Tm is calculated as trivalent, with its 4f electrons held in the core, so their moment and levels are left out. Its PAW file is pslibrary's, regenerated with an added f projector that was set by agreement with VASP.", "Holding 4f in the core leaves false steps in formation energy from one lanthanide to the next. The energy above the hull mostly cancels these steps. A frozen 4f shell overstates the lanthanides' contraction. In our r²SCAN tests against measured cells, insulators' volumes were typically 2% too large with Pr or Nd and 1 to 2% too small with Dy to Tm, against 0.5% too large with Y, La or Lu. Tm's empty 4f level may really lie below the conduction band, and narrow the gap."], "caution": "Some of these results are doubtful; see the notes after them.", "structure": {"cell": {"a": 5.278, "b": 5.251, "c": 16.497}, "sites": [["Tm", "4c", 0.0119, 0.25, 0.1462], ["Tm", "4c", 0.4856, 0.25, 0.8617], ["P", "8d", 0.2095, 0.5355, 0.9974], ["S", "4c", 0.0086, 0.25, 0.3154], ["S", "4c", 0.487, 0.25, 0.6889]], "relaxed_in": "r²SCAN", "before_relaxation": {"source": "a calculated one from the Materials Project", "space_group": "Pnma", "cell": {"a": 5.273, "b": 5.252, "c": 16.511}, "sites": [["Tm", "4c", 0.0134, 0.25, 0.1462], ["Tm", "4c", 0.4841, 0.25, 0.8616], ["P", "8d", 0.2092, 0.5366, 0.9973], ["S", "4c", 0.01, 0.25, 0.3153], ["S", "4c", 0.4855, 0.25, 0.689]]}}, "values": {"formation_energy_eV_per_atom": -1.792, "energy_above_hull_meV_per_atom": 0, "band_gap_eV": 0.22, "gap_is_direct": false, "least_direct_gap_eV": 0.23, "density_g_per_cm3": 6.74, "volume_Å3_per_atom": 19.05, "magnetic_order_without_4f_moments": "none", "dimensions_of_bonding": 3, "is_polar": false, "nearest_neighbours_Å": {"P–P": 2.24, "Tm–S": 2.7}, "neighbours": {"Tm1": "5 S at 2.70 to 2.79 Å and 4 P (2 at 2.87 and 2 at 3.06 Å)", "Tm2": "5 S at 2.73 to 2.85 Å and 4 P (2 at 3.04 and 2 at 3.06 Å)", "P": "2 P at 2.24 and 2.25 Å (100° apart) and 4 Tm (1 at 2.87, 1 at 3.04 and 2 at 3.06 Å)", "S1": "5 Tm (1 at 2.70, 3 at 2.73 and 1 at 2.79 Å)", "S2": "5 Tm at 2.72 to 2.85 Å"}, "shortest_distances_of_other_pairs_Å": {"Tm–Tm": 3.72}, "lowest_mixture_of_other_formulas": [{"formula": "Tm2S3", "space_group": "Ia-3", "share_of_atoms": 0.556, "formation_energy_eV_per_atom": -2.407, "structure_is_from": "the Materials Project"}, {"formula": "TmP5", "space_group": "P2_1/m", "share_of_atoms": 0.333, "formation_energy_eV_per_atom": -0.636, "structure_is_from": "the Materials Project"}, {"formula": "TmP", "space_group": "Fm-3m", "share_of_atoms": 0.111, "formation_energy_eV_per_atom": -1.869, "structure_is_from": "the Materials Project"}], "energy_above_that_mixture_meV_per_atom": -35}, "notes_on_the_results": {"notes": ["With a gap as narrow as this crystal's, r²SCAN can put the wrong valley lowest, as it does in Ge.", "Through its 4 P and 5 S, each Tm shares faces with 4 Tm, edges with 8 Tm, and corners with 4 Tm.", "The formation energy is relative to hcp Tm (taken without spin, though weak 5d moments would lower that metal by about 25 meV per atom in r²SCAN with 4f frozen), black P (measured enthalpies usually start from red P or else from white P, which lies higher) and orthorhombic S₈.", "Another structure of this formula, in space group Pnma too but with its atoms arranged differently, lies 6 meV per atom above the crystal.", "No moments survive from a start with parallel spins.", "The band gap is indirect, from the zone-boundary point k = (0.5, 0, 0.5) to the zone-boundary point k = (0.5, 0, 0). At their nearest, the two edges' k-points lie 0.19 Å⁻¹ apart. The least direct gap lies at the zone-boundary point k = (0.5, 0, 0). Here k is in the reciprocal axes of the conventional cell.", "In r²SCAN, a gap as narrow as this crystal's is often half the real one, or less."]}, "run_times": {"relaxation_and_ground_state": ["The learned potential PET-OMat, first guess at the structure, which DFT may not use (24 atoms): 9 s on 4 vCPUs (Intel Xeon).", "Our DFT code, r²SCAN single point (24 atoms, 18 k-points, spin-polarised): 22 s on 4 vCPUs (AMD EPYC).", "Our DFT code, r²SCAN single point, 2 runs (24 atoms): 11 s (96 k-points) and 15 s (100 k-points) on 16 vCPUs (AMD EPYC).", "Our DFT code, r²SCAN relaxation (24 atoms, 50 k-points, 6 steps): 17 s on 16 vCPUs (AMD EPYC).", "Our DFT code, r²SCAN single point with band energies, 3 runs (24 atoms, 50 k-points): from 16 s (bands at 30 k-points) to 22 s (bands at 91 k-points) on 16 vCPUs (AMD EPYC), summing to 54 s.", "Together these used 28 vCPU-minutes."]}}